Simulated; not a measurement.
{"formula": "Cu3Sb", "space_group": "Pmmn", "property": "surface energy and work function", "of": {"face": "(0 0 1)", "termination": "Sb, with Cu at 0.29 Å beneath it as cut"}, "method": {"name": "r²SCAN on a slab", "program": "dft", "known_error": "In our r²SCAN tests, work functions were 0.2 eV too low on average and up to 0.7 (37 faces of 16 crystals), and five elements' mean surface energies within 21% of measurement; compounds' are untested."}, "notes": ["The surface stress is rough: in our test on one face of a metal, it went from 0.8 to 1.9 N/m with the mesh and the thickness.", "The slab is bare and stoichiometric. A learned potential (PET-OMat) chose its cut and starting positions, from which r²SCAN relaxed it. A reconstruction may have been missed, and no other thickness was tried.", "The values leave out spin–orbit coupling.", "The remaining notes are on the crystal's structure and ground state.", "A real form can lie above another if it is made at high pressure or temperature. DFT can also misrank two forms, as r²SCAN puts rutile above anatase, and hcp Co above bcc."], "caution": "Some of these results are doubtful; see the notes after them.", "values": {"surface_energy_J_per_m2": 0.35, "work_function_eV": 4.56, "tensile_surface_stress_averaged_over_directions_N_per_m": 2.1, "outer_atoms_move_out_from_slab_middle_A": {"Sb": 0.01}}, "structure": {"origin_choice": 2, "cell": {"a": 4.243, "b": 5.447, "c": 5.054}, "sites": [["Cu", "2a", 0.25, 0.25, 0.2171], ["Cu", "4e", 0.25, 0.504, 0.6452], ["Sb", "2b", 0.25, 0.75, 0.1594]], "relaxed_in": "r²SCAN", "starting_structure": "a calculated one from the Materials Project", "slab": {"atoms": 24, "thickness_A": 15.2, "surface_cell": {"a": 4.24, "b": 5.45, "gamma": 90.0}}}, "ground_state": {"method": "r²SCAN", "program": "dft", "energy_above_hull_meV_per_atom": 101, "magnetic_order": "none"}, "notes_on_the_results": {"notes": ["The atoms of so soft a crystal can stay where the learned potential left them, with forces under the limit, so the outer atoms' moves are unsure.", "The cut breaks 34.6 Cu–Sb (2.85 to 2.92 Å) bonds per nm², besides 17.3 Cu–Cu (3.20 Å) contacts, for the two new faces together.", "The remaining notes are on the crystal's structure and ground state.", "Another structure of this formula, one built by analogy with a form of Cu₃As, in space group I-43d, lies 11 meV per atom below the crystal."]}, "run_times": {"this_property": ["The learned potential PET-OMat, first guess at the structure, which DFT may not use (8 atoms): 12 s on 4 vCPUs (Intel Xeon).", "The learned potential PET-OMat, screening and relaxations of candidate slabs, 3 runs (at most 112 atoms): from 69 s (1 face) to 2.8 min (12 faces) on 16 vCPUs, summing to 5.3 min.", "r²SCAN relaxation in a fixed cell (24 atoms, 63 k-points, cell with vacuum, 4 steps): 55 s on 4 vCPUs (AMD EPYC 9R45).", "r²SCAN single point (24 atoms, 130 k-points, cell with vacuum): 24 s on 16 vCPUs (AMD EPYC).", "r²SCAN single point, 2 runs (8 atoms): 35 s (1,716 k-points) and 39 s (1,690 k-points) on 4 vCPUs.", "r²SCAN relaxation in a fixed cell (24 atoms, 72 k-points, cell with vacuum, 5 steps): 4.8 min on 4 vCPUs (Intel Xeon Platinum 8488C).", "r²SCAN relaxation in a fixed cell, 2 runs (24 atoms, 45 k-points, cell with vacuum): 29 s (5 steps) and 36 s (4 steps) on 16 vCPUs.", "r²SCAN single point (24 atoms, 143 k-points, cell with vacuum): 5.8 min on 4 vCPUs (Intel Xeon Platinum 8124M).", "r²SCAN single point, 3 runs: from 30 s (8 atoms, 1,872 k-points) to 50 s (24 atoms, 104 k-points, cell with vacuum) on 16 vCPUs, summing to 1.9 min.", "Together these used 3.2 vCPU-hours.", "These runs were for 4 cuts of its faces together."]}}